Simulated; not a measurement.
{"formula": "ZrNbO4", "space_group": "I4_1md", "property": "a calculation that gave no result", "of": {"calculation": "magnetocrystalline anisotropy", "settings": {"functional": "r2SCAN", "self-consistent": false}}, "method": {"name": "magnetocrystalline anisotropy, for the crystal as relaxed in r²SCAN", "program": "dft"}, "notes": ["The remaining notes are on the crystal's structure and ground state.", "Without a U, r²SCAN can turn an insulating oxide or halide with moments into a metal.", "r²SCAN can give a metal moments that are too large, or that the real one lacks, and can choose the wrong order."], "structure": {"cell": {"a": 6.839, "c": 6.364}, "sites": [["Zr", "4a", 0, 0, 0], ["Nb", "4a", 0, 0, 0.4985], ["O", "8b", 0, 0.2996, 0.5155], ["O", "8b", 0, 0.305, 0.0009]], "relaxed_in": "r²SCAN", "starting_structure": "a calculated one from the Alexandria database"}, "ground_state": {"method": "r²SCAN", "program": "dft", "energy_above_hull_meV_per_atom": 95, "magnetic_order": "ferromagnetic"}, "notes_on_the_results": {"notes": ["The anisotropy is not settled, since the spins' response to spin–orbit coupling could not be solved.", "The remaining notes are on the crystal's structure and ground state.", "Another structure of this formula, one from the Materials Project in space group C2/c, lies 15 meV per atom below the crystal."]}, "run_times": {"this_calculation": ["r²SCAN single point with force-theorem magnetic anisotropy, stopped by an error (12 atoms, 256 k-points, spin-polarised): 30 s on 16 vCPUs (AMD EPYC)."]}}